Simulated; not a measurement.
{"formula": "V3Mn2Ga2", "space_group": "R-3m", "property": "magnetic moments under pressure", "method": {"name": "r²SCAN, from cells of slightly less and more volume with the shape and atoms relaxed, at 0 K", "program": "dft", "known_error": "In our tests of r²SCAN on three strongly magnetic metals, the net moment's fall with pressure was within 12% of the measured one in two of them, but three times too small in YFe₂, and in 29 crystals whose d ln m/d ln V was 1 or more, another meta-GGA found no magnetic order in half, and typically differed by a factor of two in the rest."}, "notes": ["r²SCAN can give V, Cr or Mn moments that are too large, or that the real metal lacks, and may then make it far too soft. In one test, on ten metals in which a third or more of the atoms were of those elements and had at least 1 μB, three bulk moduli were 24 to 43% below the measured ones, and the rest within 18%.", "The remaining notes are on the crystal's structure and ground state.", "r²SCAN can give a metal moments that are too large, or that the real one lacks, and can choose the wrong order.", "r²SCAN's large moments on V made several metals' volumes over 5% too large in our tests."], "structure": {"cell": {"a": 4.249, "c": 18.186}, "sites": [["V", "3a", 0, 0, 0], ["V", "6c", 0, 0, 0.1476], ["Mn", "6c", 0, 0, 0.2846], ["Ga", "6c", 0, 0, 0.4266]], "relaxed_in": "r²SCAN", "starting_structure": "a calculated one from the Alexandria database"}, "values": {"log_moment_slope_with_log_volume": 1.73, "hydrostatic_bulk_modulus_GPa": 116}, "ground_state": {"method": "r²SCAN", "program": "dft", "energy_above_hull_meV_per_atom": 32, "magnetic_order": "antiferromagnetic"}, "notes_on_the_results": {"notes": ["With 2% less and more volume (steps of 0.02 in ln V), and the shape and atoms relaxed, in the same magnetic order, the pressure changes by +2.44 and −2.21 GPa, which is a bulk modulus of 116 GPa. Each 1% of volume changes a by 0.33% and c by 0.34%.", "The integral of the spin density's size, which is 1.62 μB per atom, changes by −3.52% when squeezed and by +3.41% when stretched, so d ln m/d ln V is 1.73."]}, "run_times": {"this_property": ["r²SCAN relaxation in a fixed cell, 5 runs (14 atoms, 578 k-points, spin-polarised): from 14 s (1 step) to 34 s (4 steps) on 16 vCPUs (Intel Xeon), summing to 2.2 min."]}}